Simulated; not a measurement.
{"formula": "BaP3", "space_group": "C2/m", "property": "Bader charges", "method": {"name": "r²SCAN, with Bader's analysis of the density", "program": "our DFT code", "known_error": "In our tests on over 100 crystals, our DFT code's and VASP's mean charges of an element differed by 0.01 e in the median, and by about 0.3 e at most, in perchlorates, where our DFT code's match a calculation with all the electrons."}, "notes": ["Sites are numbered by element in the order of the structure's list, and are given only where an element's atoms differ by 0.05 e or more.", "A Bader charge is not an oxidation state: in a salt it's usually smaller, and in an alloy it also counts how the atoms share the space.", "Our own script averages the atoms' charges, and gives any maximum of the density on a bond between two like atoms of a non-metal or metalloid to those atoms.", "The remaining notes are on the crystal's structure and ground state.", "A crystal with this formula and space group has been made, but this one began from another, predicted structure, and needn't have the same arrangement of atoms."], "caution": "The crystal's structure or ground state is in some doubt; see the notes after the results.", "values": {"mean_charges_e": {"Ba": 1.39, "P": -0.46}, "charges_of_unlike_sites_e": {"P1": -0.24, "P2": -0.17, "P3": -0.6, "P4": -0.58}, "mean_basin_volumes_Å3": {"Ba": 26.9, "P": 24.1}}, "structure": {"cell": {"a": 12.009, "b": 7.548, "c": 8.969, "beta": 102.49}, "sites": [["Ba", "4i", 0.0421, 0, 0.2432], ["Ba", "4i", 0.2888, 0, 0.7233], ["P", "4i", 0.3335, 0, 0.3405], ["P", "4i", 0.4082, 0, 0.1311], ["P", "8j", 0.093, 0.2687, 0.5267], ["P", "8j", 0.1547, 0.2492, 0.9811]], "relaxed_in": "r²SCAN", "starting_structure": "a guess, made by putting other elements into another crystal's structure, and relaxing or resizing it with learned potentials"}, "ground_state": {"method": "r²SCAN", "program": "our DFT code", "energy_above_hull_meV_per_atom": 11, "magnetic_order": "none"}, "notes_on_the_results": {"notes": ["The remaining notes are on the crystal's structure and ground state.", "The crystal lies 11 meV per atom above another structure of this formula, one from the Materials Project in space group C2/m too but with its atoms arranged differently.", "At its size, the gap in r²SCAN is typically 20 to 40% too narrow, by our tests, and can be under half the real one."]}, "run_times": {"this_property": ["Our DFT code, r²SCAN single point with Bader charges (16 atoms, 108 k-points): 9 s on 16 vCPUs (AMD EPYC)."]}}